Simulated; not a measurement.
{"formula": "CsCuBr2Cl", "space_group": "I4/mmm", "property": "refractive index and optical absorption", "method": {"name": "r²SCAN+rVV10 by independent particles, moved to HSE06's gap, without excitons, local fields, phonons or spin–orbit coupling", "program": "dft", "known_error": "In our tests on 54 crystals with direct gaps over 1.2 eV, it missed the refractive index measured below the gap by 3% on average, while Abbe numbers were about a quarter too high, and absorption near the edge was often only half the measured."}, "notes": ["The onsets share the error of HSE06's gap. In our tests on 80 compounds of Cu or Ag, HSE06 missed the measured gap by 0.35 eV on average, and was usually too narrow.", "Coordinates of k are in the reciprocal axes of the conventional cell."], "caution": "Some of these results are doubtful; see the notes after them.", "values": {"refractive_index_at_long_wavelengths": 4.73, "electronic_permittivity": 26.0, "refractive_index_at_589_nm": 1.07, "refractive_index_at_589_nm_by_polarisation": {"across c": 0.56, "along c": 2.09}, "birefringence_at_long_wavelengths": 4.002, "birefringence_at_589_nm": 1.531, "abbe_number": null, "onset_of_direct_absorption_at_1_per_μm_eV": 0.42, "onset_above_band_gap_eV": 0.04, "onset_of_direct_absorption_at_10_per_μm_eV": 0.44, "direct_absorption_at_589_nm_per_μm": 25, "efficiency_of_an_ideal_solar_cell_0.5_μm_thick_by_direct_absorption_percent": 8.8}, "structure": {"cell": {"a": 7.294, "c": 10.625}, "sites": [["Cs", "4d", 0, 0.5, 0.25], ["Cu", "2a", 0, 0, 0], ["Cu", "2b", 0, 0, 0.5], ["Br", "8h", 0.2306, 0.2306, 0], ["Cl", "4e", 0, 0, 0.2944]], "relaxed_in": "r²SCAN+rVV10", "starting_structure": "a calculated one from the Open Quantum Materials Database"}, "ground_state": {"method": "r²SCAN+rVV10", "program": "dft", "energy_above_hull_meV_per_atom": 0, "magnetic_order": "none"}, "notes_on_the_results": {"notes": ["Every transition is moved up by 0.26 eV, which makes the least direct gap 0.42 eV, as in HSE06. The band gap in HSE06 is 0.38 eV, and without phonons nothing is absorbed between the two.", "The transition across r²SCAN+rVV10's least direct gap, at a point near k = (0.44, 0, 0), is allowed: its Kane energy 2|p|²/m is 1.23 eV, as a mean over polarisations (1.8 across c and 0.00 along c).", "Some polarisation reaches 1 per μm at 0.42 eV, and at 0.92 eV all of them do, a spread of 0.50 eV. By axis, it is first reached at 0.42 eV across c and 0.92 eV along c.", "Up to 7 eV, the mean ε₂, smoothed by 0.1 eV, has peaks of 36 at 0.5 eV and 1.2 at 4.3 eV.", "Light of 589 nm lies above the direct gap, so the index there is the real part of a complex one, which we haven't tested and which can change fast with the wavelength. The mean index rises by 0.1906 from 656 to 486 nm, for an Abbe number of 0.4, which doesn't count, since the crystal absorbs at or near those wavelengths.", "The mean indices, the absorption, its onsets and the efficiency are from n and k averaged over the three principal polarisations, whose permittivities are the eigenvalues of the complex tensor. The electronic permittivity is the mean of those eigenvalues in the static limit, and so needn't be the mean index squared. At 589 nm the three polarisations have indices of 0.56, 0.56 and 2.09, and coefficients 4πk/λ of 32, 32 and 10 per μm. Where the polarisations differ much, a real film or powder can be far from their mean, depending on its grains' size and orientation. Strong transitions at lower photon energies push at least one polarisation's ε₁ near or below zero there. Local fields and those transitions' lifetimes would move and weaken that resonance, so the values at this wavelength are only rough.", "Sunlight (AM1.5G) offers 67.1 mA/cm² above the band gap of 0.38 eV, of which a film 500 nm thick on a mirror, with no reflection at its front, absorbs 66.6. With only the radiative loss of a perfect absorber with that gap, a film's efficiency would be 8.8%. That is as uncertain as the absorption near the edge.", "The shift exceeds the gap that it corrects, so the strength of the absorption near the edge is uncertain.", "Where absorption is strong near so narrow a direct gap, a small error in that gap changes the index greatly, even at long wavelengths. So the index, the permittivity and any birefringence may be far off.", "The remaining notes are on the crystal's structure and ground state.", "In r²SCAN+rVV10, a gap as narrow as this crystal's is often half the real one, or less."]}, "run_times": {"this_property": ["HSE06 single point with band energies, 3 runs (10 atoms, 75 k-points): from 26 s (bands at 5 k-points) to 48 s (bands at 11 k-points) on 16 vCPUs (Intel Xeon), summing to 1.8 min.", "HSE06 single point (10 atoms, 75 k-points): 21 s on 16 vCPUs (Intel Xeon).", "r²SCAN+rVV10 single point with independent-particle optics (10 atoms, 5×5×5 k-mesh, 100 bands, k·p interpolation between the k-points): 56 s on 4 vCPUs (Intel Xeon).", "r²SCAN+rVV10 single point with independent-particle optics (10 atoms, 5×5×5 k-mesh, 1 k-point for the optics, 14 empty bands): 35 s on 4 vCPUs (Intel Xeon).", "Together these used 41 vCPU-minutes."]}}